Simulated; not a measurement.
{"formula": "Y6PdAl2", "space_group": "P4_2/mnm", "property": "Bader charges", "method": {"name": "r²SCAN, with Bader's analysis of the density", "program": "our DFT code", "known_error": "In our tests on over 100 crystals, our DFT code's and VASP's mean charges of an element differed by 0.01 e in the median, and by about 0.3 e at most, in perchlorates, where our DFT code's match a calculation with all the electrons."}, "notes": ["A Bader charge is not an oxidation state: in a salt it's usually smaller, and in an alloy it also counts how the atoms share the space.", "Our own script averages the atoms' charges, and gives any maximum of the density on a bond between two like atoms of a non-metal or metalloid to those atoms.", "Electrons between the atoms, as in an electride, count as an atom's unless the density has a maximum there."], "structure": {"cell": {"a": 9.796, "c": 4.991}, "sites": [["Y", "4f", 0.3822, 0.3822, 0], ["Y", "8i", 0.0282, 0.3042, 0], ["Pd", "2a", 0, 0, 0], ["Al", "4g", 0.2912, 0.7088, 0]], "relaxed_in": "r²SCAN", "starting_structure": "a calculated one from the Alexandria database"}, "values": {"mean_charges_e": {"Y": 1.11, "Pd": -2.14, "Al": -2.27}, "mean_basin_volumes_Å3": {"Y": 21.7, "Pd": 31.0, "Al": 39.1}}, "ground_state": {"method": "r²SCAN", "program": "our DFT code", "energy_above_hull_meV_per_atom": 71, "magnetic_order": "none"}, "run_times": {"this_property": ["Our DFT code, r²SCAN single point with Bader charges (18 atoms, 180 k-points): 15 s on 16 vCPUs (AMD EPYC)."]}}